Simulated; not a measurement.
{"formula": "Hf(CN2)2", "space_group": "Pbcn", "property": "orbital make-up of the electronic states", "method": {"name": "r²SCAN, with Löwdin's projections of the states", "program": "our DFT code", "known_error": "In our tests on 61 crystals, our DFT code and VASP agreed within 0.05 eV on a centre and 1 point on a share nine times in ten, but another choice of orbitals often changes a share by 10 to 60% of itself, and typically moves a centre by 0.1 eV, or by 0.3 for an early metal's d and 0.7 for a metal's p."}, "notes": ["Our DFT code projects the states on free atoms' orbitals, made orthogonal by Löwdin's method, and our own script averages over energy, so counts and shares are approximate.", "A shell's centre is the mean energy of the middle 80% of its filled states, over all its element's atoms, and its marks are the means around their 10% and 90% points. Its count includes its share of the bonds, so a formally empty shell has one too.", "What a shell has below the lowest energy that is counted, as in the 2s bands of N, O and F, is left out, so its count can be short.", "Energies are from the valence-band top, and states are counted down to −12 eV. A shell may have gaps between its marks, so its centre is a mean and needn't be a level. Weight in a distant band can pull a mark far out, and the centre too.", "The shares of the highest filled and the lowest empty state are means over any states that are degenerate with them. Those within 0.3 eV can differ, since a flatter band nearby can outweigh that state.", "The rest of the states lies in shells that aren't named, such as most elements' outer s, or in no orbital, as between the atoms. Most metals' empty p shells aren't projected on, so their neighbours' counts and shares take in part of that weight.", "These states are calculated without spin–orbit coupling, which would split Hf 5d.", "The remaining notes are on the crystal's structure and ground state.", "The gap in r²SCAN is typically 20 to 30% too narrow, by our tests."], "values": {"filled_shells": {"Hf 5d": {"electrons_per_atom": 1.9, "centre_eV": -4.37, "lower_mark_eV": -7.1, "upper_mark_eV": -1.0}, "C 2p": {"electrons_per_atom": 1.9, "centre_eV": -4.69, "lower_mark_eV": -5.7, "upper_mark_eV": -3.6}, "N 2p": {"electrons_per_atom": 3.9, "centre_eV": -3.49, "lower_mark_eV": -6.8, "upper_mark_eV": -0.6}}, "shares_within_0.3_eV_of_the_valence_band_top_percent": {"N 2p": 96, "Hf 5d": 2, "C 2p": 1, "the rest": 2}, "shares_within_0.3_eV_of_the_conduction_band_bottom_percent": {"Hf 5d": 65, "C 2p": 24, "N 2p": 7, "the rest": 4}, "shares_of_the_highest_filled_state_percent": {"N 2p": 97, "Hf 5d": 1, "the rest": 2}, "shares_of_the_lowest_empty_state_percent": {"Hf 5d": 63, "C 2p": 29, "N 2p": 6, "the rest": 2}}, "structure": {"cell": {"a": 9.234, "b": 8.236, "c": 5.945}, "sites": [["Hf", "4c", 0, 0.1135, 0.25], ["C", "8d", 0.2353, 0.1449, 0.6118], ["N", "8d", 0.1208, 0.0744, 0.5607], ["N", "8d", 0.1546, 0.2872, 0.1579]], "relaxed_in": "r²SCAN", "starting_structure": "a calculated one from the Open Quantum Materials Database"}, "ground_state": {"method": "r²SCAN", "program": "our DFT code", "energy_above_hull_meV_per_atom": 25, "magnetic_order": "none"}, "run_times": {"this_property": ["Our DFT code, r²SCAN single point with density of states (28 atoms, 45 k-points, 420-point k-mesh for the density of states): 45 s on 16 vCPUs (AMD EPYC)."]}}